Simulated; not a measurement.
{"formula": "K2MnF6", "space_group": "Fm-3m", "property": "band gap", "method": {"name": "HSE06, without phonons or spin–orbit coupling", "program": "dft", "known_error": "In our tests on 44 magnetic insulators of 3d metals, HSE06 missed the measured gap, mostly an edge of absorption, by 0.7 eV on average, and was usually too wide."}, "notes": ["Whether the gap is direct is judged in the zone of the magnetic cell, which is twice as large as the crystal's primitive cell and folds its bands.", "Excitations within a partly filled d shell can absorb light far below this gap.", "The remaining notes are on the crystal's structure and ground state.", "r²SCAN+U can choose the wrong magnetic order, or give one to a crystal that really has none."], "caution": "The crystal's structure or ground state is in some doubt; see the notes after the results.", "structure": {"cell": {"a": 8.123}, "sites": [["K", "8c", 0.25, 0.25, 0.25], ["Mn", "4a", 0, 0, 0], ["F", "24e", 0.2228, 0, 0]], "relaxed_in": "r²SCAN+U (U = 1.7 eV on Mn)", "starting_structure": "a calculated one from the Materials Project"}, "values": {"band_gap_eV": 5.77, "gap_type": "direct", "least_direct_gap_eV": 5.77, "sizes_of_the_largest_moments_within_atomic_spheres_μB": {"Mn": 2.53}}, "ground_state": {"method": "r²SCAN+U", "program": "dft", "energy_above_hull_meV_per_atom": 5, "band_gap_eV": 4.13, "magnetic_order": "antiferromagnetic", "kind_of_order_is_decided_in_this_method": false}, "notes_on_the_results": {"notes": ["The remaining notes are on the crystal's structure and ground state.", "The crystal lies 5 meV per atom above another structure of this formula, one built by analogy with a form of K₂TcF₆, in space group P-3m1.", "The magnetic order is undecided, since the lowest states are too close to rank with confidence.", "The gap depends on the order: in r²SCAN+U and on the same k-points, another state, with a net moment of 3.0 μB per formula unit, has a gap that is 0.08 eV narrower."]}, "run_times": {"this_property": ["HSE06 single point with band energies (18 atoms, 32 k-points, bands at 1 k-point, spin-polarised): 28 s on 16 vCPUs (AMD EPYC)."]}}